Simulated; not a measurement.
{"formula": "Sr2V2O7", "space_group": "C2/m", "property": "point defect", "of": {"defect": "Mo on V's site"}, "method": {"name": "r²SCAN supercell at one k-point, searched from several starting structures in PBEsol, relaxed in VASP, given its energies by single points in our DFT code, corrected for its size, and set against HSE06's band edges", "program": "VASP 6.6.1 for the supercells' structures, with our DFT code for their energies, our DFT code for the band edges and the permittivity, our DFT code for the search for higher spins, and pydefect 0.10.1 for the correction", "known_error": "Twenty donors' levels were 0.15 eV from measured ones on average, but the seven deeper than 0.1 eV were 0.4 off and the worst 1.4; formation energies were 0.5 eV off for Schottky and Frenkel pairs, nearly all in halides, and a like calculation of neutral oxygen vacancies was 0.8 eV off. All those tests but the oxygen vacancies' had VASP's energies for the supercells, and not our DFT code's. For those energies the cells weren't relaxed again in our DFT code, which would usually change the energies only slightly. A capture's relaxation and emission peak are more sensitive to that."}, "notes": ["Charges from +1 to −1 were calculated, in a supercell of 55 atoms whose images lie 9.7 Å apart. There, at one mean-value k-point, away from Γ, VASP relaxed ten defect structures with PBEsol, and then, with r²SCAN, the best at each charge that the defect held. A relaxation stops, often at its first step in the second functional, once it is predicted to gain under 4 meV more in the first or 8 meV in the second, and that gain is counted. One that runs out of steps may have up to 50 meV left. The size correction (after Kumagai and Oba) uses a static permittivity of 7.9 to 9.2 by axis.", "Only the nearest neighbours are listed, so longer bonds may be left out. In such a compound of V, HSE06's gap may be too wide as well as too narrow, and the levels' depths err with it. The edges' error also passes into the formation energies of charged states, and of those with a shallow or localised carrier.", "The remaining notes are on the crystal's structure and ground state.", "In our tests on thirteen oxides of pentavalent V, the gap in r²SCAN was from 13% narrower than the measured one to 30% wider, and more often wider."], "caution": "Some of these results are doubtful; see the notes after them.", "values": {"host_band_gap_eV": 4.89, "stable_charges": null, "transition_levels": [{"charges": "+1/0", "above_valence_band_eV": 3.81, "below_conduction_band_eV": 1.09}], "formation_energy_with_fermi_level_at_valence_band_top_eV": {"+1": -1.82, "0": 1.99}, "formation_energy_with_fermi_level_in_mid_gap_eV": 0.63, "growth_for_these_energies": {"favours_the_defect": "most", "chemical_potentials_from_elements_at_0_K_eV": {"Mo": -4.63, "V": -5.28}, "in_equilibrium_with": ["solid Sr₃V₂O₈ from the Materials Project", "solid SrMoO₄ from the Materials Project", "solid Sr₂V₃O₉ from the Materials Project"]}, "unpaired_electrons": {"+1": 0, "0": 1}, "capture_of_a_carrier": {"charge_before": 0, "captures": "hole", "zero_phonon_line_eV": 3.81, "relaxation_energy_eV": 0.74, "mean_phonon_energy_meV": 92, "huang_rhys_factor": 8.0, "classical_barrier_to_nonradiative_capture_eV": 3.21, "emission_peak_if_radiative_eV": 3.07, "emission_width_at_300_K_eV": 0.63}}, "structure": {"cell": {"a": 7.604, "b": 9.711, "c": 4.994, "beta": 101.29}, "sites": [["Sr", "4g", 0, 0.3012, 0], ["V", "4i", 0.2186, 0, 0.4168], ["O", "2c", 0, 0, 0.5], ["O", "4i", 0.3717, 0, 0.7096], ["O", "8j", 0.2408, 0.143, 0.2331]], "relaxed_in": "r²SCAN", "starting_structure": "a calculated one from the Alexandria database"}, "ground_state": {"method": "r²SCAN", "program": "our DFT code", "energy_above_hull_meV_per_atom": 26, "magnetic_order": "none"}, "notes_on_the_results": {"notes": ["Aligned by the mean electrostatic potential, HSE06's valence-band top lies 0.70 eV below r²SCAN's, and its conduction-band bottom 0.53 eV above r²SCAN's, whose gap is 3.66 eV with the supercell's settings. Unless it is said below, a deep level stays put while those edges move, so its depth changes by that edge's shift.", "The formation energies and levels are from single points in our DFT code with r²SCAN, at the same k-point, on the structures that VASP relaxed: the perfect cell's and the defect's at charges of +1, 0 and −1. The elements' energies are our DFT code's too, as the chemical potentials are. The structures, the spins, the orbitals that decide which states count and the relaxation that follows a capture are VASP's. So are r²SCAN's own gap and band edges above, and the energy by which the perfect crystal traps a carrier, which therefore compares only roughly with the energies here.", "At a charge of +1, it has 4 O at 1.74 to 1.81 Å, where V had 4 O at 1.68 to 1.79 Å. At a charge of 0, with one unpaired electron and 81% of the atoms' spin on one Mo and one V, it has 4 O at 1.77 to 1.84 Å, where V had 4 O at 1.68 to 1.79 Å.", "Where a closed shell's last filled and first empty orbitals lay close in energy and were at least partly localised, our DFT code relaxed it in r²SCAN both without spin and as a triplet. For the charge of −1, where they lay 0.04 eV apart, the triplet puts an electron into the conduction band, and so isn't counted as a state of the defect; its total energy is 0.31 eV lower than the closed shell's. With the true, wider gap the defect might hold such a triplet, so the spin at −1 is unsure in r²SCAN. No state with opposed spins and no net moment was sought.", "For the charge of −1 the higher spin is passed over only for how its spread carriers are counted. With the true, wider gap the defect might hold them otherwise than in r²SCAN, and that spin might then be the lower. So the energy at a charge of −1 turns on that, and isn't settled. That leaves the list of stable charges unsettled.", "At a charge of 0 the defect can capture a hole from the valence-band top, which frees 3.81 eV. The atoms then move, by 1.6 amu^½ Å in mass-weighted distance, and give 0.74 eV to phonons, so the emission peaks at 3.07 eV. Of that relaxation, 0.34 eV is the correction for the cell's size, mostly for the ions' polarisation beyond it. The motion and its forces are only those within the cell. By the forces that set off that motion, the phonons' mean energy is 92 meV, and so the Huang–Rhys factor is 8.0. That makes the band 0.61 eV wide at half its height in the cold, and 0.63 eV at 300 K. The two states' parabolas cross 3.2 eV up, which is the classical barrier to capture without light. Any error in HSE06's gap passes into these energies. Stiff modes rule the phonons' mean energy, so the Huang–Rhys factor is a lower bound. This isn't the light of a transition within Mo's own d or f shells, which wasn't calculated. The hole is taken from its band's edge, though by this method it first traps itself in this crystal, by 0.58 eV, which would lower the zero-phonon line by as much. In our tests in GaN, this method's emission peaks were 0.15 to 0.9 eV too low.", "Where Mo has a partly filled d or f shell, its levels are less sure, since r²SCAN misplaces such a shell. At a charge of −1 the extra electrons spread widely from each of the search's usual starting structures that settled in PBEsol, whose conduction band lies too low. A DX centre isn't ruled out.", "This method gives each carrier all of its band edge's move from r²SCAN to HSE06, or none of it, though a carrier may really take a part. Carriers in a wide orbital are given all of it, which raises the calculated state by 1.1 eV at a charge of −1, and may be too much. So the energy at a charge of −1 turns on that, and isn't settled.", "These numbers aren't settled, and are only for information. The charges that came out stable are +1 and 0. With the Fermi level at the valence-band top, the formation energy came out at 7.76 eV at a charge of −1.", "O₂ is taken as no richer than at 1000 K and 1 bar, and all else is at 0 K. With the Fermi level less than 1.82 eV above the valence-band top its energy is below zero, so it would form until it had pushed the Fermi level back.", "The remaining notes are on the crystal's structure and ground state.", "The crystal lies 26 meV per atom above another structure of this formula, in space group P4_1."]}, "run_times": {"this_property": ["Our DFT code, r²SCAN single point (11 atoms, 48 k-points): 9 s on 4 vCPUs (AMD EPYC).", "Our DFT code, HSE06 single point with band energies (11 atoms, 36 k-points, bands at 4 k-points): 41 s on 16 vCPUs (AMD EPYC).", "Our DFT code, r²SCAN single point with band energies (11 atoms, 135 k-points, bands at 4 k-points): 10 s on 4 vCPUs (AMD EPYC).", "Our DFT code, r²SCAN DFPT Γ-point phonons, permittivity and Born charges with their ground state (11 atoms, 48 k-points, further k-points of its own for the field's response): 23 s on 16 vCPUs (AMD EPYC).", "pydefect, finite-size charge corrections, 13 runs: 2 to 3 s each on 4 vCPUs, summing to 27 s.", "Our DFT code, r²SCAN relaxation of a supercell's atoms, to compare its spins, 2 runs (55 atoms, 1 k-point, 3 steps): 64 s and 5.5 min (spin-polarised) on 4 vCPUs (Intel Xeon).", "Our DFT code, r²SCAN single point, 4 runs (55 atoms, 1 k-point): from 16 s to 70 s (both of those: charged cell) on 4 vCPUs (Intel Xeon), summing to 3.0 min.", "Its runs, timed or not, include those on the perfect crystal, and any on an element, but not those behind its hull of competing phases."]}}